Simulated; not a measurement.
{"formula": "BeTe", "space_group": "P6_3mc", "property": "Pockels effect", "method": {"name": "r²SCAN perturbation theory for χ⁽²⁾, the Raman tensors, the Born charges and the vibrations at Γ, in a clamped cell at 0 K and at low optical frequency", "program": "The DFT code for the response and the vibrations for the crystal's structure, with our own scripts for combining those by Veithen, Gonze and Ghosez's formula", "known_error": "In our tests on ten bulk crystals with gaps over 1.5 eV in r²SCAN, a main entry was typically 16% from the measured one and 0.6 to 1.3 times it, but three or four times off against films of AlN and GaN, and other entries were rougher."}, "notes": ["r is in Voigt's notation, with x along a and z along c. Symmetry gives the entries that aren't listed, and all change sign in the inverted crystal.", "Each largest value is over all polarisations of the light and directions of the field. The field's sense, which isn't given, is the one that makes r positive, and its parts' signs follow that.", "A field E changes the refractive index n by −n³rE/2.", "The values leave out spin–orbit coupling.", "The remaining notes are on the crystal's structure and ground state.", "The gap in r²SCAN is typically 20 to 30% too narrow, by our tests.", "With spin–orbit coupling a gap in r²SCAN is usually too narrow, so it needn't be nearer the real one than the gap without."], "structure": {"cell": {"a": 3.987, "c": 6.582}, "sites": [["Be", "2b", "1/3", "2/3", 0], ["Te", "2b", "1/3", "2/3", 0.3736]], "relaxed_in": "r²SCAN", "starting_structure": "a calculated one from the Materials Project"}, "values": {"largest_r_pm_per_V": 0.27, "largest_n3r_pm_per_V": 4.9, "largest_n3r_over_the_permittivity_along_the_field_pm_per_V": 0.59, "of_the_largest_r": {"light_polarised": "along c", "field": "along c", "electrons_part_pm_per_V": 1.27, "ions_part_pm_per_V": -1.0, "clamped_permittivity_along_the_field": 8.31, "vibrations_that_give_most": [{"frequency_cm-1": 454, "part_pm_per_V": -1.0, "kinetic_energy": "93% on Be"}]}, "r_pm_per_V": {"r33": -0.27, "r13": -0.07, "r51": -0.07}, "electrons_parts_pm_per_V": {"r33": -1.27, "r13": 0.22, "r51": 0.22}, "ions_parts_pm_per_V": {"r33": 1.0, "r13": -0.3, "r51": -0.29}, "refractive_indices_for_light_polarised": {"across c": 2.604, "along c": 2.639}}, "measured": ["Measured on BeTe (F-43m): refractive index 2.65 (at 589 nm)."], "ground_state": {"method": "r²SCAN", "program": "dft", "energy_above_hull_meV_per_atom": 6, "magnetic_order": "none"}, "notes_on_the_results": {"notes": ["The electrons' response keeps r²SCAN's own gap, which is about 2.6 eV on its k-mesh, though a mesh can miss the band edges. The cell is clamped, as above its acoustic resonances, so the part that a piezoelectric strain adds is left out.", "The product n³r is largest for about the same light and field as r.", "The ratio of n³r to the clamped permittivity along the field is largest for about the same light and field as r.", "The largest r is a small remainder of larger parts that nearly cancel, so in proportion it's less sure than usual, and may depend much on the structure.", "The structure was relaxed with older ones.", "The remaining notes are on the crystal's structure and ground state.", "The crystal lies 6 meV per atom above another structure of this formula, one from the Materials Project in space group F-43m."]}, "run_times": {"this_property": ["r²SCAN DFPT Γ-point phonons, permittivity and Born charges with their ground state (4 atoms, 144 k-points, further k-points of its own for the field's response): 9 s on 16 vCPUs (Intel Xeon).", "r²SCAN DFPT Raman tensors and χ⁽²⁾ with their ground state (4 atoms, 48 k-points, further k-points of its own for the field's response): 44 s on 16 vCPUs (Intel Xeon).", "Together these used 14 vCPU-minutes."]}}